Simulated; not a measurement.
{"film": "amorphous In–Ga–Zn oxide (In:Ga:Zn = 1:1:4)", "defect": "an oxygen vacancy", "series": "Oxygen vacancies in amorphous In–Ga–Zn oxide (In:Ga:Zn = 1:1:4), from site to site", "method": "Plane-wave PAW DFT in our DFT code, at the one k-point (¼, ¼, ¼) and at the film's own fixed lattice. r²SCAN found the structures, with the middle of a smooth cutoff at 330 eV in the searches and then at 540 eV. HSE06, DD-PBE0 and HISS are single points at those structures, at 510 eV. DD-PBE0 has 1/ε∞ = 0.272 of exact exchange, by the film's calculated ε∞, and HISS is a double range-separated hybrid. An even number of electrons was relaxed without spin, and then tested for a lower magnetic state in r²SCAN, but in the hybrids only at saddles with a narrow gap. \"HSE06, relaxed\" is no single point, but has each structure converged again in HSE06. At each charge DFT relaxed starting structures about the site, and for a full shell that stayed there a learned potential proposed more. The lowest form at the site was taken, which needn't be the lowest in the cell. Where hops were searched, it then settled, step by step, into any lower minimum that it reaches with its electrons kept, either over less than 0.2 eV or, if that minimum is no hop away, by a way no higher than its lowest hop. Values are for the settled form unless they say otherwise. A vacancy lies at that O site of the perfect film which is left over when all O are matched to those by the least movement, so it can move while trapped electrons stay on some of the same metals. An ionised one often settles at another site, and its main level then includes that move. Annealing, which wasn't done, would let an ionised one find lower sites and the glass close up further about it, and so raise its levels. A formation energy has the Fermi level at the conduction edge, counts O from ½O₂ and H from ½H₂ at rest, and has Kumagai and Oba's correction for a charge's images. A level (q/q′) is the Fermi level at which those charges tie. Levels are counted from the same method's conduction edge in the perfect cell, with its atoms at rest, so a negative one is in the gap and a positive one in the band. That edge is at Γ, from a 2×2×2 mesh. Electrons that spread over more than a quarter of the atoms are the band's, and give no value. Atoms' shares and charges, lengths and harmonic wavenumbers are r²SCAN's. A free energy adds the ideal gas and three modes for each atom that comes or goes, and no other change in the film's vibrations or edges. To see whether the glass itself had relaxed, each full shell's form was undone, with any missing O put back in the best of up to 25 holes. A form one hop away wasn't, and may include such a gain. It's the end of one of the lowest few hops, and others may end lower. In, Ga and Zn count as bonded to O within 2.65, 2.35 and 2.5 Å, and to H within 2.45, 2.2 and 2.25. A bond to O is broken or made if it passes that by 0.15 Å on both sides. Coordinates are in Å from the O, the vacant site, the H or the middle of two H.", "film's_making": "The film is modelled by 6 cubic, periodic and stoichiometric cells of 156 atoms, with no surface and no hydrogen of their own. A learned potential cooled each from a melt, at 10 K/ps from 1,900 to 700 K, at no pressure. 2 more of this film's cells were dropped for beginning to crystallise. r²SCAN relaxed the cells to zero pressure, though a cube keeps a shear stress of about 1 GPa, and aged them: it put a vacancy (neutral, and +2) or a proton at each O, or a hydride beside each metal atom, relaxed, undid that and relaxed again, and kept any form that was over 0.04 eV lower with no O–O or metal–metal bond. A wider search can still find lower ones. A sputtered or ALD film isn't made so, and its structure may differ.", "known_errors": "At 34 sites r²SCAN's search was repeated with twice the effort and another seed. Of their 60 forms, 49 kept their energy within 0.05 eV. Seven came out lower, by up to 0.4 eV (about 30% of r²SCAN's gap), and four higher, by up to 0.75. Forms in five compositions were relaxed again in cells eight times as large, in r²SCAN at the lower cutoff and with no new search. Some bare vacancies then gave their electrons to the band, and fell by 0.4 to 1.5 eV (30% of r²SCAN's gap or more), so the small cell can hold forms that a film wouldn't. They were all three neutral ones whose filled level lay within 0.3 eV of the conduction edge, three of 13 from there to 0.7, and seven of nine at +1 within 0.6, but none of 13 deeper forms. With electrons kept at the defect, 39 levels moved by 0.05 eV (root mean square; 4% of that gap), and 81 formation energies by 0.06, but 20 others, in which more than five atoms move over 0.5 Å, by 0.18 (15%). At the same structures, 16 r²SCAN levels differed in VASP by 0.04 eV, and 40 formation energies by 0.07 (root mean squares; 3 and 5% of the gap). From each method's conduction edge, 29 levels lay on average 0.57 eV higher in r²SCAN than in the RPA with G₀W₀'s edge, and 0.40 higher in HSE06 (19 and 14% of G₀W₀'s gap). DD-PBE0's and HISS's differed from the RPA's by 2 and 5% of it (root mean squares), though their gaps are 17% wider. Where the ionised vacancy barely stays at its site, how far it settles depends on the search. ", "lab_check": "We found no measured thermodynamic level or formation energy of this defect in an amorphous film, so those and their trends with composition are unchecked. In crystalline ZnO, each method makes the vacancy deep, with no stable +1 charge, as is observed. Its filled level's depth there was 32% (1.0 eV) less than its absorption peak's energy in HSE06, which misses our bar of 0.8 eV, and 9 to 11% less in DD-PBE0 and HISS. With no bar set, 53 neutral vacancies' filled levels in amorphous InGaZnO₄ were compared with the mean optical depths of states in two sorts of transistor, which were put down to vacancies only by comparison with DFT. On average HSE06's were 17 and 31% too shallow, DD-PBE0's 36 and 13% too deep, and HISS's within 15%. HSE06's gap of amorphous InGaZnO₄ is 21% under measured ones, and DD-PBE0's and HISS's are 8 to 9% over.", "cell": {"atoms": "In12 Ga12 Zn48 O84", "side_Å": 12.43, "film's_density_g/cm³": 5.7}, "site": "cell 2, site 110 (Zn4), an O that was chosen at random, apart from its cell's others, but its defect then led to a lower form of the cell, in which it needn't be a typical one", "that_O_in_the_perfect_film": {"its_metals_(and_how_many_O_each_has)": "Zn at 1.97 Å (4 O), Zn at 2.00 Å (4 O), Zn at 2.00 Å (4 O), Zn at 2.02 Å (4 O)", "Bader_charge_e": -1.28, "electron's_potential_energy_over_the_mean_at_O_eV": -0.19, "atoms_within_3.5_Å_xyz": "O 0.00 0.00 0.00; Zn -0.13 -0.64 1.86; Zn -1.80 0.78 -0.39; Zn 1.96 0.41 0.03; Zn 0.20 -1.84 -0.80; O 0.46 -2.47 1.10; O -1.21 2.01 -1.86; O 2.07 2.13 -0.92; O -1.89 -1.41 2.17; O -3.36 -0.39 -0.19; O 2.80 0.88 1.76; O 1.59 -2.25 -2.08"}, "cell's_gap_eV": {"r²SCAN": 1.32, "HSE06": 2.47, "DD-PBE0": 3.38, "HISS": 3.38, "HSE06, relaxed": 2.49}, "calculated_static_permittivity_in_the_correction": 12.2, "charges": [{"charge": "+2", "starting_structures": "28, of which 3 went to another place or bonding", "has_settled_at_another_O_site": {"its_metals_(and_how_many_O_each_has)": "Ga at 1.91 Å (5 O), Zn at 1.93 Å (4 O), Zn at 2.07 Å (5 O), In at 2.30 Å (6 O)", "Bader_charge_e": -1.31, "electron's_potential_energy_over_the_mean_at_O_eV": 0.13}, "from_the_chosen_site_Å": 7.23, "film's_change": {"furthest_move": "O by 3.38 Å", "move_over_0.5_Å": "5 O and 3 Zn", "bonds_broken": "2 In–O, 2 Ga–O and 6 Zn–O", "bonds_made": "2 In–O, 1 Ga–O and 8 Zn–O"}, "atoms_within_3.5_Å_xyz": "O 1.00 0.68 -0.82; Zn -0.28 -0.83 -1.50; Zn 1.96 -0.17 0.80; Ga -0.17 2.18 -0.64; O -1.36 -1.81 -0.27; O -0.72 0.42 2.13; In -0.84 -1.69 1.89; O -2.00 1.97 -0.35; O 1.30 -1.64 1.92; O -1.52 0.25 -2.73; Zn 0.42 1.91 2.46; O 0.27 3.14 0.81; O 2.89 -1.68 -0.27; O 2.34 1.25 2.13; O 0.68 -1.99 -2.70; Ga 2.34 1.30 -2.14; Ga -2.84 1.08 -1.70", "formation_energy_eV": {"r²SCAN": 2.01, "HSE06": 2.29, "DD-PBE0": 3.1, "HISS": 3.39, "HSE06, relaxed": 2.31}}, {"charge": "+1", "starting_structures": "6, of which 2 gave electrons to the conduction band", "trapped_electrons": {"of_the_highest_filled_level": "Zn with 3 O has 23% (and gains 0.29 e), Zn with 3 O has 20% (and gains 0.27 e)", "closest_of_those_metals": "Zn–Zn at 2.72 Å, against 2.97 in the perfect film"}, "film's_change": {"furthest_move": "O by 1.41 Å", "move_over_0.5_Å": "8 O, 3 Zn and 1 In", "bonds_broken": "1 In–O, 1 Ga–O and 1 Zn–O", "bonds_made": "1 In–O, 1 Ga–O and 2 Zn–O"}, "trapped_electrons'_Kohn–Sham_level_eV": {"r²SCAN": -0.41, "HSE06": -0.93, "DD-PBE0": -1.75, "HISS": -1.45, "HSE06, relaxed": -0.97}, "formation_energy_eV": {"r²SCAN": 3.97, "HSE06": 4.08, "DD-PBE0": 4.5, "HISS": 4.82, "HSE06, relaxed": 4.09}}, {"charge": "0", "starting_structures": "36", "trapped_electrons": {"of_the_highest_filled_level": "Zn with 3 O has 19% (and gains 0.55 e), Zn with 3 O has 16% (and gains 0.38 e), Zn with 3 O has 11% (and gains 0.25 e)", "closest_of_those_metals": "Zn–Zn at 2.60 Å, against 2.97 in the perfect film"}, "film's_change": {"furthest_move": "O by 1.38 Å", "move_over_0.5_Å": "6 O and 2 Zn", "bonds_broken": "1 In–O, 1 Ga–O and 1 Zn–O", "bonds_made": "1 In–O, 1 Ga–O and 3 Zn–O"}, "atoms_within_3.5_Å_xyz": "Zn -0.18 -0.34 1.52; Zn 1.85 0.42 0.08; Zn -1.66 0.88 -0.24; O 0.55 -2.24 1.15; O -1.17 2.00 -1.84; Zn 0.19 -2.95 -0.63; O 2.04 2.10 -0.95; O -1.79 -1.31 2.15; O -3.31 -0.25 -0.26; O 3.22 -0.57 -1.04; O 0.33 0.25 3.41; O 2.83 0.93 1.72", "trapped_electrons'_Kohn–Sham_level_eV": {"HSE06": -1.27, "DD-PBE0": -2.08, "HISS": -1.75, "HSE06, relaxed": -1.24}, "formation_energy_eV": {"r²SCAN": 3.78, "HSE06": 3.65, "DD-PBE0": 3.72, "HISS": 4.21, "HSE06, relaxed": 3.63}}], "level_(+2/0)_from_the_conduction_edge_eV": {"r²SCAN": 0.88, "HSE06": 0.68, "DD-PBE0": 0.31, "HISS": 0.41, "HSE06, relaxed": 0.66}, "stable_charge_at_the_conduction_edge,_before_any_hop": {"r²SCAN": "+2", "HSE06": "+2", "DD-PBE0": "+2", "HISS": "+2", "HSE06, relaxed": "+2"}, "those_methods_agree_on_it": true, "levels_with_every_charge_at_the_chosen_site_eV": {"(+2/0)": {"r²SCAN": -0.06, "HSE06": -0.3}, "(+2/+1)": {"r²SCAN": 0.06}, "(+1/0)": {"r²SCAN": -0.19, "HSE06": -0.43, "DD-PBE0": -0.78, "HISS": -0.61, "HSE06, relaxed": -0.45}}, "repeats": [{"method": "Exact exchange with RPA correlation in our DFT code, on r²SCAN's orbitals, with a screening cutoff of 200 eV and at the same k-point and structures. The program warns of so coarse a mesh, but in one InGaZnO₄ cell a 2×2×2 one moved a level and two barriers by under 0.01 eV (about 1% of a barrier). The gap and the edge are G₀W₀'s, on r²SCAN, with a 2×2×2 mesh and a screening cutoff of 100 eV, and the images' correction is r²SCAN's.", "cell's_gap_eV": 2.91, "level_(+2/0)_from_the_conduction_edge_eV": 0.4}], "notes": ["Adding this defect and undoing it lowered the cell by 0.66 eV in r²SCAN, so the search began again from the lower cell, in which the chosen O may have moved, and all values are counted from that.", "At charge +1, in r²SCAN, the highest filled level lies over the conduction edge or within 0.6 eV of it, so in a larger cell the band may take its electrons."], "note_on_the_runs": "A run of rough relaxations has up to four, with the time of all and the steps of the longest.", "run_times": ["rough r²SCAN relaxations of a search, in our DFT code, 95 runs (155 to 156 atoms): 28 to 785 s each on 8 vCPUs (AMD EPYC, Intel Xeon).", "relaxations with a learned potential, and not DFT, 6 runs (155 atoms): 3 to 6 s each on one shared H100.", "r²SCAN relaxation and single point, in our DFT code, 8 runs (155 to 156 atoms): 124 to 507 s each on 8 vCPUs (AMD EPYC, Intel Xeon).", "rough r²SCAN relaxations of a search, in our DFT code, 28 runs (155 to 156 atoms): 59 to 2,032 s each on 4 vCPUs (AMD EPYC, Intel Xeon).", "single points in HSE06, DD-PBE0, HISS, with the search for lower states, in our DFT code, 5 runs (155 to 156 atoms): 39 to 130 s each on one H100.", "HSE06 relaxation and single point, in our DFT code, 5 runs (155 to 156 atoms): 23 to 53 s each on one H100.", "the molecule O₂ in each method, in our DFT code (2 atoms): 50 s on one H200.", "r²SCAN force constants by finite differences, in our DFT code (156 atoms): 176 s on 8 vCPUs (AMD EPYC).", "single point with r²SCAN, then GW, in our DFT code (156 atoms): 36 s on one H100.", "single point with r²SCAN, then the RPA, in our DFT code, 2 runs (155 atoms): 79 to 83 s each on one H100.", "single points in r²SCAN, HSE06, DD-PBE0, HISS, with the search for lower states, in our DFT code (156 atoms): 104 s on one H100.", "single points in HSE06, with the search for lower states, in our DFT code (156 atoms): 42 s on one H100."]}